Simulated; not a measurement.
{"formula": "Ba2GeO4", "space_group": "Pnma", "property": "electric field gradients and quadrupole couplings", "method": {"name": "r²SCAN", "program": "dft", "known_error": "In our tests on 74 crystals, 83 quadrupole couplings of various elements lay typically 10% from the measured ones, and within 25% four times in five, though small ones can be far off."}, "notes": ["The gradients are for atoms at rest. Vzz is the tensor's principal value of largest size. A coupling is the size of eQVzz/h, for the isotope's tabulated quadrupole moment Q (Stone, IAEA, INDC(NDS)-0833, 2021). A site's number counts its element's sites in the structure's order.", "The remaining notes are on the crystal's structure and ground state.", "The gap in r²SCAN is typically 20 to 30% too narrow, by our tests."], "caution": "Some of these results are doubtful; see the notes after them.", "structure": {"cell": {"a": 12.64, "b": 7.823, "c": 5.587}, "sites": [["Ba", "4a", 0, 0, 0], ["Ba", "4c", 0.2154, 0.25, 0.4849], ["Ge", "4c", 0.3997, 0.25, 0.9343], ["O", "4c", 0.0299, 0.25, 0.6899], ["O", "4c", 0.4065, 0.25, 0.2483], ["O", "8d", 0.1647, 0.5687, 0.311]], "relaxed_in": "r²SCAN", "starting_structure": "a calculated one from the Materials Project"}, "values": {"sites": {"Ba1": {"Vzz_1e21_V_per_m2": 21.8, "asymmetry": 0.87, "isotope": "137Ba", "quadrupole_coupling_size_MHz": 124, "highest_NQR_line_MHz": 69.5}, "Ba2": {"Vzz_1e21_V_per_m2": 15.3, "asymmetry": 0.14, "isotope": "137Ba", "quadrupole_coupling_size_MHz": 87.4, "highest_NQR_line_MHz": 43.8}, "Ge": {"Vzz_1e21_V_per_m2": -2.79, "asymmetry": 0.91, "isotope": "73Ge", "quadrupole_coupling_size_MHz": 13.2, "highest_NQR_line_MHz": 2.05}, "O1": {"Vzz_1e21_V_per_m2": 8.45, "asymmetry": 0.03, "Vzz_axis": "towards a neighbouring Ge", "isotope": "17O", "quadrupole_coupling_size_MHz": 5.23, "highest_NQR_line_MHz": 1.57}, "O2": {"Vzz_1e21_V_per_m2": 8.73, "asymmetry": 0.1, "Vzz_axis": "towards a neighbouring Ge", "isotope": "17O", "quadrupole_coupling_size_MHz": 5.4, "highest_NQR_line_MHz": 1.62}, "O3": {"Vzz_1e21_V_per_m2": 8.24, "asymmetry": 0.08, "Vzz_axis": "towards a neighbouring Ge", "isotope": "17O", "quadrupole_coupling_size_MHz": 5.1, "highest_NQR_line_MHz": 1.53}}}, "ground_state": {"method": "r²SCAN", "program": "dft", "energy_above_hull_meV_per_atom": 72, "magnetic_order": "none"}, "notes_on_the_results": {"notes": ["By Löwdin's projections, O1's p orbital along the axis of Vzz holds 1.55 electrons, and the two across it 1.75 each on average; O2's p orbital along the axis of Vzz holds 1.53 electrons, and the two across it 1.76 each on average; O3's p orbital along the axis of Vzz holds 1.55 electrons, and the two across it 1.75 each on average. These counts move charge from anions to cations, so they compare only between sites with like neighbours, and to about 0.03 electron. In our tests such counts followed large changes of a gradient, but not always those of about 10%.", "Where the asymmetry is near 1, Vzz's sign and axis say little.", "The remaining notes are on the crystal's structure and ground state.", "The crystal lies 72 meV per atom above another structure of this formula, one from the Materials Project in space group P2_1/c."]}, "run_times": {"this_property": ["r²SCAN single point with electric field gradients (28 atoms, 105 k-points): 14 s on 16 vCPUs (AMD EPYC).", "r²SCAN single point (28 atoms, 105 k-points): 22 s on 16 vCPUs (AMD EPYC).", "Together these used 9.6 vCPU-minutes."]}}